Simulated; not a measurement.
{"formula": "K2AgAuH6", "space_group": "I4/mmm", "property": "electric field gradients and quadrupole couplings", "method": {"name": "r²SCAN", "program": "dft", "known_error": "These runs use's own PAW data, which differ from the ground state's."}, "notes": ["The gradients are for atoms at rest. Vzz is the tensor's principal value of largest size. A coupling is the size of eQVzz/h, for the isotope's tabulated quadrupole moment Q (Stone, IAEA, INDC(NDS)-0833, 2021). A site's number counts its element's sites in the structure's order.", "Spin–orbit coupling is left out, which can move the gradients at and beside Au. In our tests it moved some heavy elements' by next to nothing, and Bi's in Bi₂Se₃ by over half.", "Our tests had no ²H.", "The remaining notes are on the crystal's structure and ground state.", "The gap in r²SCAN is typically 20 to 30% too narrow, by our tests."], "structure": {"cell": {"a": 5.699, "c": 8.814}, "sites": [["K", "4d", 0, 0.5, 0.25], ["Ag", "2a", 0, 0, 0], ["Au", "2b", 0, 0, 0.5], ["H", "4e", 0, 0, 0.1944], ["H", "8h", 0.2945, 0.2945, 0]], "relaxed_in": "r²SCAN", "starting_structure": "a calculated one, made by putting other elements into a structure from the Materials Project or the Crystallography Open Database and relaxing it with the learned potential PET-OMat"}, "values": {"sites": {"K": {"Vzz_1e21_V_per_m2": 0.33, "asymmetry": 0.0, "isotope": "39K", "quadrupole_coupling_size_MHz": 0.482, "highest_NQR_line_MHz": 0.241}, "Ag": {"Vzz_1e21_V_per_m2": -31.5, "asymmetry": 0.0}, "Au": {"Vzz_1e21_V_per_m2": 73.6, "asymmetry": 0.0, "Vzz_axis": "along c", "isotope": "197Au", "quadrupole_coupling_size_MHz": 974, "highest_NQR_line_MHz": 487}, "H1": {"Vzz_1e21_V_per_m2": 0.65, "asymmetry": 0.0, "isotope": "2H", "quadrupole_coupling_size_MHz": 0.045, "highest_NQR_line_MHz": 0.034}, "H2": {"Vzz_1e21_V_per_m2": 1.04, "asymmetry": 0.04, "isotope": "2H", "quadrupole_coupling_size_MHz": 0.072, "highest_NQR_line_MHz": 0.054}}}, "ground_state": {"method": "r²SCAN", "program": "dft", "energy_above_hull_meV_per_atom": 17, "magnetic_order": "none"}, "notes_on_the_results": {"notes": ["By Löwdin's projections in the DFT code, Au's d orbitals hold 9.46 electrons, and dxy + dx²−y² − (dxz + dyz)/2 − dz² is −0.37, with z along the axis of Vzz. These counts move charge from anions to cations, so they compare only between sites with like neighbours, and to about 0.03 electron. A positive imbalance makes Vzz more positive, but uneven p orbitals, which aren't counted, often outweigh it.", "The gradient at Au is less sure than the known error says. Those of linear gold(I) were 11 to 38% too small, and those of square-planar gold(III) up to 1.9 mm/s off, most of all where the measured one is near zero."]}, "run_times": {"this_property": ["r²SCAN single point with electric field gradients (10 atoms, 7×7×7 k-mesh): 24 s on 4 vCPUs (Intel Xeon).", "r²SCAN single point (10 atoms, 7×7×7 k-mesh): 13 s on 4 vCPUs (Intel Xeon).", "Together these used 2.5 vCPU-minutes."]}}